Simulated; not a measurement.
{"formula": "AuAlTe2", "space_group": "Ibam", "property": "electric field gradients and quadrupole couplings", "method": {"name": "r²SCAN+rVV10", "program": "dft", "known_error": "These runs use's own PAW data, which differ from the ground state's."}, "notes": ["The gradients are for atoms at rest. Vzz is the tensor's principal value of largest size. A coupling is the size of eQVzz/h, for the isotope's tabulated quadrupole moment Q (Stone, IAEA, INDC(NDS)-0833, 2021).", "Spin–orbit coupling is left out, which can move the gradients at and beside Au and Te. In our tests it moved some heavy elements' by next to nothing, and Bi's in Bi₂Se₃ by over half.", "The remaining notes are on the crystal's structure and ground state.", "Without spin–orbit coupling, a narrow gap in r²SCAN+rVV10 of a compound of Sb, Te, Hg or Tl can be too wide as well as too narrow."], "caution": "Some of these results are doubtful; see the notes after them.", "structure": {"cell": {"a": 7.119, "b": 9.928, "c": 6.623}, "sites": [["Au", "4c", 0, 0, 0], ["Al", "4b", 0.5, 0, 0.25], ["Te", "8j", 0.2004, 0.3496, 0]], "relaxed_in": "r²SCAN+rVV10", "starting_structure": "a calculated one from the Open Quantum Materials Database"}, "values": {"sites": {"Au": {"Vzz_1e21_V_per_m2": -40.9, "asymmetry": 0.1, "Vzz_axis": "towards a neighbouring Te", "isotope": "197Au", "quadrupole_coupling_size_MHz": 541, "highest_NQR_line_MHz": 271}, "Al": {"Vzz_1e21_V_per_m2": 0.4, "asymmetry": 0.34, "isotope": "27Al", "quadrupole_coupling_size_MHz": 1.42, "highest_NQR_line_MHz": 0.417}, "Te": {"Vzz_1e21_V_per_m2": -10.5, "asymmetry": 0.93}}}, "ground_state": {"method": "r²SCAN+rVV10", "program": "dft", "energy_above_hull_meV_per_atom": 7, "magnetic_order": "none"}, "notes_on_the_results": {"notes": ["Among the atoms of Au, Vzz lies along 2 different directions.", "By Löwdin's projections in the DFT code, Au's d orbitals hold 9.79 electrons, and dxy + dx²−y² − (dxz + dyz)/2 − dz² is +0.15, with z along the axis of Vzz. These counts move charge from anions to cations, so they compare only between sites with like neighbours, and to about 0.03 electron. A positive imbalance makes Vzz more positive, but uneven p orbitals, which aren't counted, often outweigh it.", "The gradient at Au is less sure than the known error says. Those of linear gold(I) were 11 to 38% too small, and those of square-planar gold(III) up to 1.9 mm/s off, most of all where the measured one is near zero.", "Where the asymmetry is near 1, Vzz's sign and axis say little.", "The remaining notes are on the crystal's structure and ground state.", "Learned potentials relaxed some other structures of this formula and put them higher, and DFT didn't calculate them, so one may still be lower."]}, "run_times": {"this_property": ["r²SCAN+rVV10 single point with electric field gradients (8 atoms, 192 k-points): 14 s on 4 vCPUs (Intel Xeon).", "r²SCAN+rVV10 single point (8 atoms, 192 k-points): 41 s on 4 vCPUs (Intel Xeon).", "Together these used 3.7 vCPU-minutes."]}}